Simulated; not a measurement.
{"material": "amorphous Sc₂Zn₂O₅ on GaN", "family": "amorphous insulators on GaN and silicon carbide", "design": {"channel": "GaN", "host": "Zn", "guest": "Sc", "share": 0.5, "nitrogen": 0}, "what": "one cell of amorphous Sc₂Zn₂O₅", "formula": "Sc26Zn26O65", "method": "Quenched from the melt with the learned potential PET-MAD, which also gave the vibrations, and relaxed with its cell in r²SCAN (our DFT code). The gap with vibrations is from one snapshot, so its difference from the gap at rest is noisy. A gap is at Γ. It passes over one filled level for every 20 anions, and up to as many empty ones that are spread over fewer than ten atoms. The optical permittivity is from r²SCAN in VASP.", "check_against_measurements": {"summary": "Barriers for holes were compared with 18 photoemission values from three groups, mostly of simple oxides on GaN. A change of insulator within one group's values was 0.63 eV off, against 1.03 eV for predicting no change, but among the metal oxides alone it was hardly better than predicting no change. Barriers for electrons failed the same check (1.6 eV off, no better than no change), and oxynitrides, the interface's own dipole and the other properties are unchecked.", "properties": {"barrier for holes": {"bar": "missed, with an error in a change of 0.63 eV, where 0.5 was allowed and predicting no change gives 1.03", "least_change_taken_as_resolved": "0.65 eV"}}, "failed": {"barrier for electrons": "an error in a change of 1.63 eV, against a bar of 0.50 and 1.60 for predicting no change"}}, "known_limit": "Against 12 measured cases on GaN and SiC, ten of this method's conduction edges were within about 0.8 eV, as often high as low. MgO's was about 3 eV too low, and that of an oxide of Al and Ti 1.5 eV too high. So a change in the barrier for electrons between insulators was no better than predicting none.", "caveats": ["By our own rule, a cell is partly crystallised if its cations' strongest Bragg peak is over half a perfect crystal's. Glassy ones have 0.15 to 0.4 of it, and some lie between.", "The hybrid's gaps of these glasses can miss those of real films by about 2 eV either way. Silica's is 9.9 eV against a measured 8.9 (Afanas'ev and Stesmans, 2000), and MgO's barriers on GaN are 2.3 eV for holes and 0.1 for electrons, against a measured 1.2 and 2.8 (Supardan and colleagues, 2019)."], "quench_ps": 15.0, "partly_crystallised": false, "density_g_cm3": 4.477, "optical_permittivity_zz": 4.081, "gap_ev": {"r2scan": 3.072, "hse06": 4.241, "dielectric_dependent_pbe0": 4.931, "dielectric_dependent_pbe0_with_vibrations": 4.675}, "cations": {"Sc": {"anions_around": 5.808, "median_bond_angstrom": 2.108}, "Zn": {"anions_around": 4.231, "median_bond_angstrom": 1.994}}, "largest_force_left_ev_angstrom": 0.025, "structure_from_learned_potential": {"lattice_angstrom": [[11.318, 0.0, 0.0], [0.0, 11.318, 0.0], [0.0, 0.0, 11.318]], "sites_fractional": [["O", 0.3752, 0.893, 0.3347], ["O", 0.3146, 0.1848, 0.7505], ["O", 0.9918, 0.383, 0.0367], ["O", 0.8304, 0.7034, 0.279], ["O", 0.1311, 0.3428, 0.8227], ["O", 0.4053, 0.018, 0.5739], ["O", 0.0978, 0.8672, 0.9815], ["Zn", 0.4403, 0.2876, 0.3605], ["Zn", 0.0735, 0.494, 0.9145], ["Zn", 0.8271, 0.3491, 0.2696], ["O", 0.5422, 0.2615, 0.5001], ["O", 0.9692, 0.4478, 0.2806], ["O", 0.6021, 0.8375, 0.5881], ["O", 0.4089, 0.4715, 0.6873], ["Sc", 0.6087, 0.5296, 0.2395], ["O", 0.4451, 0.5905, 0.2166], ["Zn", 0.3305, 0.4912, 0.2757], ["Sc", 0.2695, 0.884, 0.0195], ["Zn", 0.7993, 0.4468, 0.7583], ["Zn", 0.038, 0.409, 0.6836], ["O", 0.8431, 0.221, 0.9347], ["Zn", 0.5864, 0.2196, 0.1546], ["Zn", 0.1783, 0.2789, 0.4218], ["Sc", 0.5393, 0.4339, 0.5416], ["Zn", 0.1589, 0.6344, 0.1291], ["Zn", 0.6723, 0.2357, 0.8831], ["Sc", 0.7261, 0.8349, 0.2336], ["O", 0.0876, 0.7534, 0.7305], ["O", 0.5206, 0.0308, 0.7844], ["Sc", 0.1867, 0.8501, 0.2839], ["Sc", 0.0331, 0.2246, 0.9428], ["Sc", 0.4551, 0.7672, 0.2198], ["Zn", 0.3409, 0.5068, 0.9891], ["O", 0.9285, 0.4987, 0.5419], ["Zn", 0.1225, 0.1104, 0.1731], ["Zn", 0.8636, 0.1522, 0.7645], ["Sc", 0.0629, 0.5288, 0.4224], ["O", 0.2328, 0.4788, 0.1173], ["O", 0.5445, 0.3591, 0.2414], ["O", 0.1798, 0.9599, 0.6912], ["Zn", 0.5519, 0.859, 0.7447], ["O", 0.9669, 0.9238, 0.5639], ["Sc", 0.5447, 0.4435, 0.8145], ["O", 0.8074, 0.9201, 0.079], ["O", 0.9877, 0.0931, 0.0658], ["Sc", 0.5258, 0.1461, 0.6437], ["O", 0.6441, 0.0573, 0.5413], ["O", 0.0709, 0.6712, 0.2834], ["O", 0.0294, 0.1052, 0.8053], ["Zn", 0.295, 0.3584, 0.7616], ["Sc", 0.3388, 0.9953, 0.7541], ["Sc", 0.1748, 0.8059, 0.5858], ["Sc", 0.3417, 0.657, 0.7766], ["O", 0.2219, 0.588, 0.8837], ["O", 0.3788, 0.8243, 0.8141], ["O", 0.3982, 0.4507, 0.4367], ["O", 0.6465, 0.1198, 0.0051], ["Zn", 0.9858, 0.9162, 0.1004], ["O", 0.0158, 0.9181, 0.2754], ["O", 0.1806, 0.2349, 0.0561], ["Sc", 0.3962, 0.0455, 0.2289], ["Sc", 0.0021, 0.9292, 0.745], ["O", 0.1687, 0.9231, 0.4436], ["O", 0.4032, 0.3635, 0.9137], ["O", 0.9505, 0.5312, 0.7834], ["O", 0.8601, 0.1247, 0.4736], ["Sc", 0.7816, 0.937, 0.5659], ["Sc", 0.3281, 0.2083, 0.9639], ["Zn", 0.2955, 0.5236, 0.5529], ["O", 0.0618, 0.2056, 0.2968], ["O", 0.3293, 0.029, 0.9315], ["O", 0.4385, 0.1546, 0.0901], ["O", 0.893, 0.7888, 0.8138], ["Zn", 0.6555, 0.7129, 0.4835], ["O", 0.1872, 0.4236, 0.3325], ["Sc", 0.688, 0.1659, 0.4039], ["O", 0.5825, 0.2754, 0.7495], ["Zn", 0.7825, 0.8824, 0.8963], ["O", 0.556, 0.0701, 0.3154], ["O", 0.797, 0.9133, 0.3818], ["Zn", 0.8241, 0.3994, 0.0139], ["O", 0.888, 0.3048, 0.6971], ["O", 0.7677, 0.4786, 0.1581], ["O", 0.3042, 0.6857, 0.6024], ["Zn", 0.8768, 0.2811, 0.534], ["O", 0.7005, 0.4203, 0.904], ["Zn", 0.2735, 0.0556, 0.476], ["O", 0.6639, 0.4955, 0.6614], ["O", 0.8138, 0.9945, 0.7463], ["Sc", 0.9432, 0.667, 0.6584], ["O", 0.01, 0.6272, 0.0355], ["Sc", 0.5184, 0.0023, 0.9653], ["O", 0.4552, 0.9036, 0.0992], ["O", 0.6175, 0.8488, 0.9038], ["O", 0.4785, 0.5976, 0.8971], ["O", 0.2752, 0.755, 0.1494], ["O", 0.6288, 0.5538, 0.4219], ["O", 0.318, 0.1701, 0.347], ["Sc", 0.5215, 0.9391, 0.4504], ["Sc", 0.1058, 0.3582, 0.1836], ["Zn", 0.1519, 0.1478, 0.6946], ["Sc", 0.0121, 0.0499, 0.4242], ["O", 0.055, 0.6922, 0.509], ["Sc", 0.8124, 0.1048, 0.0784], ["O", 0.2303, 0.9847, 0.1669], ["O", 0.1273, 0.1554, 0.527], ["Zn", 0.0349, 0.7289, 0.899], ["O", 0.6232, 0.7064, 0.1395], ["O", 0.819, 0.7368, 0.5442], ["Zn", 0.7702, 0.504, 0.5021], ["Zn", 0.5732, 0.7052, 0.9823], ["Sc", 0.9346, 0.7881, 0.4002], ["O", 0.7585, 0.3402, 0.4275], ["O", 0.1538, 0.4302, 0.5597], ["Sc", 0.9182, 0.5886, 0.1831], ["O", 0.7578, 0.1977, 0.2195], ["O", 0.5858, 0.8021, 0.3453]]}, "structure_after_r2scan": {"lattice_angstrom": [[11.614, -0.176, 0.234], [-0.176, 11.289, -0.129], [0.234, -0.129, 11.067]], "sites_fractional": [["O", 0.3751, 0.8914, 0.3338], ["O", 0.3258, 0.186, 0.7528], ["O", 0.9947, 0.3813, 0.0318], ["O", 0.839, 0.7067, 0.2662], ["O", 0.1277, 0.3187, 0.8067], ["O", 0.4006, 0.0097, 0.5754], ["O", 0.0973, 0.8638, 0.003], ["Zn", 0.4303, 0.2946, 0.3616], ["Zn", 0.0791, 0.4915, 0.9105], ["Zn", 0.8205, 0.3588, 0.2744], ["O", 0.5251, 0.2707, 0.504], ["O", 0.9708, 0.4443, 0.2783], ["O", 0.6203, 0.8545, 0.5779], ["O", 0.4226, 0.4702, 0.6806], ["Sc", 0.6092, 0.529, 0.2277], ["O", 0.444, 0.5775, 0.1795], ["Zn", 0.3293, 0.4936, 0.2695], ["Sc", 0.2699, 0.8762, 0.0144], ["Zn", 0.7979, 0.4383, 0.7543], ["Zn", 0.0354, 0.3964, 0.6809], ["O", 0.8428, 0.221, 0.9408], ["Zn", 0.5847, 0.2122, 0.1577], ["Zn", 0.1806, 0.2787, 0.4274], ["Sc", 0.5476, 0.4468, 0.5283], ["Zn", 0.1588, 0.6335, 0.1272], ["Zn", 0.6733, 0.2376, 0.8931], ["Sc", 0.7272, 0.8263, 0.2288], ["O", 0.081, 0.7549, 0.7345], ["O", 0.5105, 0.0291, 0.7845], ["Sc", 0.1847, 0.8496, 0.2838], ["Sc", 0.0307, 0.2194, 0.9422], ["Sc", 0.4526, 0.7667, 0.2141], ["Zn", 0.3652, 0.5125, 0.0115], ["O", 0.9325, 0.4676, 0.5325], ["Zn", 0.127, 0.1082, 0.1678], ["Zn", 0.8583, 0.148, 0.7663], ["Sc", 0.0652, 0.5229, 0.4224], ["O", 0.2254, 0.48, 0.1095], ["O", 0.5511, 0.3558, 0.2455], ["O", 0.1781, 0.9581, 0.6929], ["Zn", 0.6193, 0.9092, 0.7377], ["O", 0.9537, 0.9244, 0.5565], ["Sc", 0.5494, 0.4413, 0.8115], ["O", 0.809, 0.922, 0.084], ["O", 0.9834, 0.0977, 0.0756], ["Sc", 0.4995, 0.1592, 0.6519], ["O", 0.6327, 0.0768, 0.5406], ["O", 0.0683, 0.6706, 0.2834], ["O", 0.0164, 0.0955, 0.8029], ["Zn", 0.2919, 0.3794, 0.7808], ["Sc", 0.3359, 0.9773, 0.7588], ["Sc", 0.1806, 0.794, 0.5883], ["Sc", 0.3502, 0.6505, 0.7793], ["O", 0.236, 0.5435, 0.8578], ["O", 0.3356, 0.8146, 0.8449], ["O", 0.4041, 0.4634, 0.4245], ["O", 0.649, 0.1154, 0.0128], ["Zn", 0.9811, 0.9226, 0.1136], ["O", 0.0159, 0.9214, 0.2867], ["O", 0.1791, 0.2332, 0.0492], ["Sc", 0.3911, 0.0448, 0.2324], ["Sc", 0.9998, 0.9285, 0.7327], ["O", 0.1697, 0.9122, 0.45], ["O", 0.4066, 0.3676, 0.9194], ["O", 0.9514, 0.524, 0.7825], ["O", 0.8595, 0.1302, 0.4708], ["Sc", 0.7802, 0.9772, 0.5501], ["Sc", 0.3314, 0.2079, 0.9606], ["Zn", 0.301, 0.5147, 0.5562], ["O", 0.0682, 0.2025, 0.3019], ["O", 0.3262, 0.029, 0.9347], ["O", 0.4379, 0.1536, 0.0879], ["O", 0.8903, 0.7921, 0.8168], ["Zn", 0.668, 0.7284, 0.4712], ["O", 0.1892, 0.4215, 0.329], ["Sc", 0.6662, 0.1881, 0.4059], ["O", 0.5817, 0.2684, 0.763], ["Zn", 0.784, 0.8817, 0.9091], ["O", 0.5503, 0.0777, 0.3126], ["O", 0.7888, 0.8961, 0.3871], ["Zn", 0.8295, 0.3982, 0.0081], ["O", 0.8819, 0.2972, 0.6965], ["O", 0.7724, 0.4801, 0.1577], ["O", 0.3081, 0.6818, 0.6057], ["Zn", 0.8725, 0.295, 0.5234], ["O", 0.7016, 0.4207, 0.9071], ["Zn", 0.2686, 0.0503, 0.4881], ["O", 0.6673, 0.4915, 0.6605], ["O", 0.7906, 0.9938, 0.7446], ["Sc", 0.9431, 0.6613, 0.667], ["O", 0.0198, 0.6224, 0.0266], ["Sc", 0.5128, 0.0075, 0.9677], ["O", 0.4518, 0.9008, 0.0972], ["O", 0.6201, 0.8595, 0.9039], ["O", 0.4825, 0.6008, 0.8935], ["O", 0.2775, 0.7502, 0.1503], ["O", 0.6341, 0.5657, 0.4093], ["O", 0.3159, 0.17, 0.3554], ["Sc", 0.5211, 0.9443, 0.4486], ["Sc", 0.1053, 0.3565, 0.1798], ["Zn", 0.1599, 0.1557, 0.708], ["Sc", 0.0167, 0.06, 0.4243], ["O", 0.0543, 0.6853, 0.515], ["Sc", 0.811, 0.1082, 0.086], ["O", 0.2317, 0.9857, 0.1733], ["O", 0.1309, 0.1514, 0.5361], ["Zn", 0.0265, 0.7408, 0.9052], ["O", 0.6265, 0.703, 0.1322], ["O", 0.8241, 0.6931, 0.5354], ["Zn", 0.7767, 0.5231, 0.5047], ["Zn", 0.5775, 0.7113, 0.9733], ["Sc", 0.9342, 0.7856, 0.4044], ["O", 0.7421, 0.3543, 0.4359], ["O", 0.1569, 0.4279, 0.5588], ["Sc", 0.9257, 0.5852, 0.1801], ["O", 0.7557, 0.2036, 0.2275], ["O", 0.5791, 0.8052, 0.338]]}, "run_times": ["r²SCAN and HSE06 on the channel's crystal in our DFT code (4 atoms): 11 s on 16 vCPUs (Intel Xeon).", "melt, quench and vibrations of the glass with PET-MAD, 6 runs (117 atoms): 2,335 to 2,474 s each on 4 vCPUs (AMD EPYC).", "r²SCAN relaxation of the glass in our DFT code, 6 runs (117 atoms): 171 to 664 s each on 16 vCPUs (AMD EPYC, Intel Xeon).", "levels of the glass in our DFT code, once with HSE06 and twice with dielectric-dependent PBE0, 6 runs (117 atoms): 334 to 856 s each on 16 vCPUs (AMD EPYC, Intel Xeon).", "melt and quench of the insulator on the channel with PET-MAD, 10 runs (303 atoms): 978 to 2,049 s each on 16 vCPUs (AMD EPYC, Intel Xeon).", "r²SCAN relaxation of the stack in our DFT code, 10 runs (393 atoms): 326 to 1,011 s each on 16 vCPUs (AMD EPYC, Intel Xeon)."]}